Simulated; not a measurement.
{"formula": "LiInS2", "space_group": "Pna2_1", "property": "relaxed structure and ground state", "method": {"name": "PBE", "program": "VASP 6.6.1", "in_general": "The crystal is relaxed with density functional theory in VASP, a plane-wave PAW code, using PBE, a GGA functional, with spin. DFT starts from a learned potential's guess (PET-MAD or PET-OMat) where that lies near the starting structure, and from the starting structure too where the guess goes far. A few collinear magnetic orders are tried wherever a moment survives, and the relaxation keeps the starting symmetry unless such an order lowers it. All this is at 0 K, for perfectly ordered crystals, without zero-point energy, spin–orbit coupling, a Hubbard U or long-range dispersion forces. VASP gives the energies, forces and stresses, and our own optimiser moves the atoms and the cell, with the stress corrected for the finite cutoff."}, "structure": {"cell": {"a": 6.986, "b": 8.152, "c": 6.58}, "sites": [["Li", "4a", 0.0858, 0.1242, 0], ["In", "4a", 0.0809, 0.6257, 0.0018], ["S", "4a", 0.0811, 0.6284, 0.3817], ["S", "4a", 0.083, 0.1226, 0.3746]], "relaxed_in": "PBE", "starting_structure": "a measured one from the Crystallography Open Database", "before_relaxation": {"space_group": "Pna2_1", "cell": {"a": 6.887, "b": 8.05, "c": 6.474}, "sites": [["Li", "4a", 0.0912, 0.1121, 0], ["In", "4a", 0.0805, 0.6256, 0.0119], ["S", "4a", 0.0802, 0.6296, 0.3923], ["S", "4a", 0.0842, 0.1263, 0.3862]]}}, "values": {"volume_Å3_per_atom": 23.42, "density_g_per_cm3": 3.3, "formation_energy_eV_per_atom": -0.951, "band_gap_eV": 2.21, "least_direct_gap_eV": 2.21, "magnetic_order": "none"}, "measured": ["Measured at an unlisted temperature: a = 6.887 Å, b = 8.050 Å and c = 6.474 Å (Doklady Akademii Nauk SSSR 280, 398, 1985; COD 1508502). The relaxed volume is 4.4% larger. In the measured cell, the relaxed fractional coordinates put every atom within 0.12 Å of its measured place."], "notes_on_the_results": {"notes": ["Relaxed LiInS₂: space group Pna2_1, 16 atoms in the primitive cell, 23.42 Å³ per atom, 3.30 g/cm³", "Neighbours: Li has 4 S (1 at 2.45, 2 at 2.46 and 1 at 2.47 Å) [LiS₄ tetrahedron]. In has 4 S (3 at 2.49 and 1 at 2.50 Å) [InS₄ tetrahedron]. S1 has 2 Li at 2.45 and 2.46 Å and 2 In at 2.49 and 2.50 Å. S2 has 2 Li at 2.46 and 2.47 Å and 2 In at 2.49 Å.", "Formation energy: −0.951 eV per atom, from bcc Li (space group Im-3m), tetragonal In (space group I4/mmm) and orthorhombic S₈ (space group Fddd).", "Magnetism: no moments survive from a start with parallel spins.", "Band gap (PBE): 2.21 eV, direct, at Γ."]}, "run_times": {"this_calculation": ["VASP, PBE single point, 2 runs (16 atoms): 41 s (3×3×3 k-mesh, spin-polarised, light settings) and 55 s (72 k-points) on 32 vCPUs (AMD EPYC).", "The learned potential PET-OMat, finite-difference Hessian to precondition DFT's relaxation (16 atoms): 9 s on 4 vCPUs (Intel Xeon).", "VASP, PBE relaxation (16 atoms, 3×3×3 k-mesh, 3 steps): 94 s on 32 vCPUs (AMD EPYC).", "VASP, PBE single point with band energies (16 atoms, 36 k-points, bands at 70 k-points): 3.0 min on 32 vCPUs (AMD EPYC).", "Together these used 3.3 vCPU-hours."]}}